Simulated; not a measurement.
{"formula": "Cs2CdSn3Se8", "space_group": "P2_12_12_1", "property": "relaxed structure and ground state", "method": {"name": "PBE", "program": "VASP 6.6.1", "in_general": "The crystal is relaxed with density functional theory in VASP, a plane-wave PAW code, using PBE, a GGA functional, with spin. DFT starts from a learned potential's guess (PET-MAD or PET-OMat) where that lies near the starting structure, and from the starting structure too where the guess goes far. A few collinear magnetic orders are tried wherever a moment survives, and the relaxation keeps the starting symmetry unless such an order lowers it. All this is at 0 K, for perfectly ordered crystals, without zero-point energy, spin–orbit coupling, a Hubbard U or long-range dispersion forces. VASP gives the energies, forces and stresses, and our own optimiser moves the atoms and the cell, with the stress corrected for the finite cutoff."}, "structure": {"cell": {"a": 8.148, "b": 13.722, "c": 18.938}, "sites": [["Cs", "4a", 0.2451, 0.2062, 0.1572], ["Cs", "4a", 0.2495, 0.8706, 0.0525], ["Cd", "4a", 0.0199, 1.0021, 0.3484], ["Sn", "4a", 0.0128, 0.4753, 0.6522], ["Sn", "4a", 0.2332, 0.4399, 0.9832], ["Sn", "4a", 0.233, 0.4486, 0.3201], ["Se", "4a", 0.0036, 0.101, 0.952], ["Se", "4a", 0.0065, 0.0955, 0.7405], ["Se", "4a", 0.0246, 0.8836, 0.2348], ["Se", "4a", 0.0302, 0.8829, 0.4618], ["Se", "4a", 0.2316, 0.6277, 0.1556], ["Se", "4a", 0.2356, 0.6233, 0.9475], ["Se", "4a", 0.237, 0.866, 0.8512], ["Se", "4a", 0.2328, 0.6312, 0.3567]], "relaxed_in": "PBE", "starting_structure": "a measured one from the Crystallography Open Database", "before_relaxation": {"space_group": "P2_12_12_1", "cell": {"a": 7.934, "b": 12.734, "c": 18.539}, "sites": [["Cs", "4a", 0.2448, 0.1832, 0.1571], ["Cs", "4a", 0.2498, 0.8736, 0.0512], ["Cd", "4a", 0.0209, 0.9972, 0.3468], ["Sn", "4a", 0.01, 0.4796, 0.6529], ["Sn", "4a", 0.2336, 0.427, 0.9847], ["Sn", "4a", 0.2373, 0.4468, 0.3217], ["Se", "4a", 0.0069, 0.115, 0.9499], ["Se", "4a", 0.0128, 0.1049, 0.7381], ["Se", "4a", 0.0255, 0.8781, 0.2302], ["Se", "4a", 0.0344, 0.8698, 0.4599], ["Se", "4a", 0.2333, 0.6292, 0.1587], ["Se", "4a", 0.2357, 0.6217, 0.9516], ["Se", "4a", 0.2375, 0.8613, 0.8516], ["Se", "4a", 0.241, 0.6423, 0.3559]]}}, "values": {"volume_Å3_per_atom": 37.81, "density_g_per_cm3": 4.29, "formation_energy_eV_per_atom": -0.675, "band_gap_eV": 1.32, "least_direct_gap_eV": 1.32, "magnetic_order": "none"}, "measured": ["Measured at an unlisted temperature: a = 7.934 Å, b = 12.734 Å and c = 18.539 Å (Morris et al., Chemistry of Materials, 2013; COD 4001813). The relaxed volume is 13.1% larger. In the measured cell, the relaxed fractional coordinates put every atom within 0.30 Å of its measured place. One Cs atom's nearest Cs in the measured crystal lies at 4.40 Å, and in the relaxed one those two lie 5.01 Å apart. Either the calculation or the measurement may be at fault, since published coordinates are often much less sure than the cell."], "notes_on_the_results": {"notes": ["Relaxed Cs₂CdSn₃Se₈: space group P2_12_12_1, 56 atoms in the primitive cell, 37.81 Å³ per atom, 4.29 g/cm³", "Neighbours: Cs1 has 8 Se at 3.81 to 4.38 Å [1 more Se at 4.59 Å]. Cs2 has 9 Se at 3.81 to 4.20 Å. Cd has 4 Se (2 at 2.68 and 2 at 2.70 Å) [CdSe₄ tetrahedron, angles 98 to 116°]. Sn1, Sn2 and Sn3 have 4 Se at 2.51 to 2.63 Å [SnSe₄ tetrahedron, angles 97 to 118°]. Se1, Se2 and Se8 have 2 Sn at 2.58 to 2.63 Å (83 to 100° apart) and 2 Cs at 3.96 to 4.38 Å. Se3 and Se7 have 1 Sn at 2.51 to 2.53 Å, 1 Cd at 2.68 to 2.70 Å (Sn–Se–Cd 96 to 101°) and 2 Cs at 3.81 to 3.91 Å. Se4 has 1 Sn at 2.51 Å, 1 Cd at 2.70 Å (Sn–Se–Cd 97°) and 3 Cs (1 at 4.00, 1 at 4.20 and 1 at 4.31 Å). Se5 has 1 Sn at 2.52 Å, 1 Cd at 2.68 Å (Sn–Se–Cd 106°) and 1 Cs at 3.87 Å. Se6 has 2 Sn at 2.61 and 2.62 Å (83° apart) and 3 Cs (1 at 3.94, 1 at 3.96 and 1 at 4.19 Å). The shortest Sn–Sn distance is 3.46 Å and Cd–Sn 3.87 Å.", "Formation energy: −0.675 eV per atom, from bcc Cs (space group Im-3m), hcp Cd (space group P6_3/mmc), grey Sn (space group Fd-3m) and trigonal Se (space group P3_121).", "Magnetism: no moments survive from a start with parallel spins.", "Band gap (PBE): 1.32 eV, direct, at Γ. The valence bands are as high at a point near k = (0.4, 0.11, 0), to within 0.01 eV. Here k is in the reciprocal axes of the conventional cell."]}, "run_times": {"this_calculation": ["The learned potential PET-MAD, first guess at the structure, which DFT may not use (56 atoms): 19 s on 4 vCPUs (AMD EPYC).", "VASP, PBE single point (56 atoms, 4 k-points, spin-polarised, light settings): 16 min on 32 vCPUs (AMD EPYC).", "The learned potential PET-OMat, finite-difference Hessian to precondition DFT's relaxation, 3 runs (56 atoms): 19 to 27 s each on 4 vCPUs (AMD EPYC), summing to 70 s.", "VASP, PBE relaxation, 3 runs (56 atoms): from 33 min (4 k-points, 3 steps) to 1.7 h (4 k-points, 10 steps) on 32 vCPUs (AMD EPYC), summing to 2.9 h.", "VASP, PBE single point with band energies (56 atoms, 6 k-points, bands at 97 k-points): 4.3 h on 32 vCPUs (AMD EPYC).", "Together these used 240 vCPU-hours."]}}